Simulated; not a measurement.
{"case": "O in place of N at the interface of TiN(111) on GaN(10-10)", "method": "The results below are calculated by density functional theory, and not measured. Each follows the name of its functional. The learned potential PET-MAD relaxed 94 starting structures. From its lowest, undistorted sites and displacements of the best, r²SCAN in our DFT code (PAW, 500 eV, Gaussian smearing of 0.1 eV) relaxed 18 to 0.02 eV/Å on a shifted 4×4 k-mesh, and gave the listed sites' values on 8×8. The slab has a dipole correction. Its two ends are held, at the distance that PET-MAD's relaxation or else the clean cell gave, unless r²SCAN's stress across it was over 0.3 GPa and so reset that. HSE06, also in our DFT code, ran on the whole cell at r²SCAN's structures. Its value is its difference from r²SCAN on 5×5, added to r²SCAN's. Taking that on 4×4 instead moves the energies and shifts that are given by up to 0.01 eV. For 5 of HSE06's sites our DFT code warned that a state with a gap or unpaired electrons might lie lower, which wasn't pursued. Band edges are the bulk crystal's in the same functional, placed in the cell by the potential at its atoms. For the lower density, only each region's lowest site, and any undistorted rival of a distorted one, were relaxed again by r²SCAN in a wider cell, with spin where they had it and values on 3×3. The meshes leave a change of under about 0.03 eV between the densities unresolved. A site has spin only where a moment is given. Nothing has spin–orbit coupling.", "check_against_measurements": "Too few measurements were found to check this method on compounds: r²SCAN missed 5 measured shifts of the barrier, all but one by hydrogen at an unknown density, by 0.06 eV (root mean square), against 0.14 eV for guessing no change. At contacts on Si and Ge the same method failed its checks of both segregation energies and shifts. No measurement tested a segregation or partition energy at a contact on a compound, which site is lowest, the barriers themselves, or any value in HSE06 or at the lower density.", "numerical_checks": "In 24 cases at contacts, r²SCAN single points in VASP came within 0.08 eV of our DFT code's for one segregation energy each and any shift, and a finer k-mesh moved those by up to 0.04 eV. A longer search found no lower site for that energy but for a form of Se in Si that only a dense sheet can take. A slab thinner by a fifth moved four dopants' energies at one contact by up to 0.07 eV from the semiconductor's interior and 0.13 eV from the metal's.", "limits": "This is one ordered interface at 0 K, with one dopant atom in each cell. It has no steps, dislocations, vacancies, clusters or second phases, which can dominate a real sample, and nothing tests whether so much of the dopant would dissolve.", "interface": "Calculated figures here are r²SCAN's, unless another method is named. TiN (rock salt, space group Fm-3m, with a = 4.23 Å before straining) is laid with its (111) face on GaN(10-10), and its [−1 −1 2] direction along the semiconductor's [0 0 0 1]. The semiconductor has r²SCAN's own lattice, and the contact is strained to fit it, by +0.0% along that direction and +6.4% across it. That leaves it under a mean tension of 10.9 GPa, which a relaxed film lacks. That stress lowers a dopant's energy inside the contact by about 0.34 eV for each 5 Å³ that it adds, and does the opposite for one that shrinks the crystal. This orientation was picked because it fits a small cell, and needn't be the one in which a real film grows. The GaN ends in a plane of 2 Ga and 2 N. The next plane has 4 N and 2 Ti, and the one over it 2 Ti. At the interface, 2 Ti lie off the contact's own sites, and are counted with it. The bonds from the semiconductor to the contact, up to 1.2 times the sum of the covalent radii, are 2 Ga–N of 1.97 Å and 2 N–Ti of 1.97 Å. The slab has 23 Å of the semiconductor under 17 Å of the contact. The contact's far face is held on the strained crystal's sites, and is bare. Hydrogen closes every bond of the semiconductor's far face. The learned potential PET-MAD searched over where the contact begins and how the two lie, and r²SCAN relaxed 2 of its lowest structures. The lowest of those was taken, with chemical potentials in the middle of their range. Short anneals with that potential then found no lower arrangement of the same atoms. The search may have missed a lower structure, and kept only abrupt ones, so any mixing or further reaction of the two crystals is left out. The structure wasn't compared with a measured one.", "definitions": "The segregation energy is that of the cell with O on the lowest site found at the interface, less that with it on the lowest found in one side's interior, both in place of N. It is negative where the dopant prefers the interface, which reaches from about 4.0 Å under the boundary to 4.1 Å over it. The boundary is the height at which GaN, below, meets TiN. The energies in sites count from that lowest site at the interface. Every cell is neutral and has one dopant, so in an interior too the dopants form a sheet. Its carriers can pass to the other side, 1 to 2 nm away, so that reference isn't a bulk crystal's at a set Fermi level. The shift is the doped cell's barrier for electrons less the clean cell's, from the electrostatic potential at the deep atoms of each side, so that it includes any band bending in the first 1 to 2 nm. The barrier for holes changes by as much the other way. A barrier lies between the Fermi level and a band edge of bulk GaN, and is negative where the Fermi level is in that band. It wasn't tried in place of Ga or Ti or as an interstitial, where it may lie lower.", "warnings": ["In r²SCAN the fit leaves TiN under a mean tension of 10.9 GPa, which can move a misfitting dopant's energy there by tenths of an eV from a relaxed film's.", "Inside GaN the dopant trades some charge with TiN, which lowers that reference by an amount that depends on its depth and density.", "Some of these results are doubtful; see the notes after them."], "dopant_density_in_1e14_per_cm2": 3.03, "segregation_energy_eV": {"from the interior of GaN": {"r2SCAN": -2.71, "HSE06": -2.81}, "from the interior of TiN": {"r2SCAN": -1.68, "HSE06": -1.71}}, "electron_barrier_shift_eV": {"r2SCAN": -0.07, "HSE06": -0.08}, "lowest_site_at_the_interface": {"relaxed_in": "r2SCAN", "place": "the first atomic layer of GaN", "sort": "in place of N", "height_over_the_boundary_A": -1.3, "neighbours": "3 Ga at 1.87 to 1.90 Å", "replaces_atom": 66, "largest_move_of_another_atom_A": 1.0}, "partition_energy_eV": {"inside TiN less inside GaN": {"r2SCAN": -1.02, "HSE06": -1.1}}, "barriers_eV": {"r2SCAN": {"clean": {"for electrons": 0.66, "for holes": 1.69}, "doped": {"for electrons": 0.59, "for holes": 1.76}}, "HSE06": {"clean": {"for electrons": 0.93, "for holes": 2.27}, "doped": {"for electrons": 0.85, "for holes": 2.35}}}, "at_a_lower_density_in_r2SCAN": {"dopant_density_in_1e14_per_cm2": 0.76, "segregation_energy_eV": {"from the interior of GaN": -2.3, "from the interior of TiN": -1.79}, "electron_barrier_shift_eV": -0.01, "neighbours_at_the_interface": "3 Ga at 1.86 to 1.91 Å"}, "sites": [{"relaxed_in": "r2SCAN", "place": "the interior of GaN", "sort": "in place of N", "height_over_the_boundary_A": -12.0, "neighbours": "4 Ga at 2.01 to 2.05 Å", "replaces_atom": 40, "counts_as_the_interface": false, "energy_eV": {"r2SCAN": 2.71, "HSE06": 2.81}, "raises_the_upper_ends_levels_against_the_lowers_by_eV": {"r2SCAN": 1.54}}, {"relaxed_in": "r2SCAN", "place": "the sixth atomic layer of GaN", "sort": "in place of N", "height_over_the_boundary_A": -7.4, "neighbours": "4 Ga at 2.01 to 2.03 Å", "replaces_atom": 46, "counts_as_the_interface": false, "energy_eV": {"r2SCAN": 2.49}, "raises_the_upper_ends_levels_against_the_lowers_by_eV": {"r2SCAN": 1.25}}, {"relaxed_in": "r2SCAN", "place": "the third atomic layer of GaN", "sort": "in place of N", "height_over_the_boundary_A": -4.0, "neighbours": "3 Ga at 1.89 to 1.91 Å", "replaces_atom": 62, "largest_move_of_another_atom_A": 1.0, "counts_as_the_interface": true, "energy_eV": {"r2SCAN": 1.23, "HSE06": 1.26}, "electron_barrier_shift_eV": {"r2SCAN": 0.17, "HSE06": 0.27}}, {"relaxed_in": "r2SCAN", "place": "the first atomic layer of GaN", "sort": "in place of N", "height_over_the_boundary_A": -1.3, "neighbours": "3 Ga at 1.87 to 1.90 Å", "replaces_atom": 66, "largest_move_of_another_atom_A": 1.0, "counts_as_the_interface": true, "energy_eV": {"r2SCAN": 0.0, "HSE06": 0.0}, "electron_barrier_shift_eV": {"r2SCAN": -0.07, "HSE06": -0.08}}, {"relaxed_in": "r2SCAN", "place": "the first atomic layer of TiN", "sort": "in place of N", "height_over_the_boundary_A": 1.0, "neighbours": "3 Ti at 1.93 to 2.21 Å and 1 Ga at 1.98 Å", "replaces_atom": 77, "counts_as_the_interface": true, "energy_eV": {"r2SCAN": 0.61}, "electron_barrier_shift_eV": {"r2SCAN": -0.1}}, {"relaxed_in": "r2SCAN", "place": "the first atomic layer of TiN", "sort": "in place of N", "height_over_the_boundary_A": 1.1, "neighbours": "3 Ti at 1.86 to 2.06 Å", "replaces_atom": 82, "counts_as_the_interface": true, "energy_eV": {"r2SCAN": 0.01, "HSE06": 0.02}, "electron_barrier_shift_eV": {"r2SCAN": -0.13, "HSE06": -0.16}}, {"relaxed_in": "r2SCAN", "place": "the third atomic layer of TiN", "sort": "in place of N", "height_over_the_boundary_A": 3.6, "neighbours": "4 Ti at 2.08 to 2.21 Å", "replaces_atom": 79, "counts_as_the_interface": true, "energy_eV": {"r2SCAN": 0.58}, "electron_barrier_shift_eV": {"r2SCAN": -0.13}}, {"relaxed_in": "r2SCAN", "place": "the interior of TiN", "sort": "in place of N", "height_over_the_boundary_A": 8.2, "neighbours": "6 Ti at 2.16 to 2.28 Å", "replaces_atom": 101, "counts_as_the_interface": false, "energy_eV": {"r2SCAN": 1.68, "HSE06": 1.71}}, {"relaxed_in": "r2SCAN", "place": "the interior of TiN", "sort": "in place of N", "height_over_the_boundary_A": 8.2, "neighbours": "6 Ti at 2.17 to 2.25 Å", "replaces_atom": 98, "counts_as_the_interface": false, "energy_eV": {"r2SCAN": 1.75}}], "change_in_an_electrons_potential_energy": {"about": "In r²SCAN, with the dopant on that lowest site: the median over the other atoms in slices of 4 Å, against the deep atoms of GaN.", "height_over_the_boundary_A": [-24, -22, -18, -14, -10, -6, -2, 2, 6, 10, 14, 17], "eV": [-0.01, -0.01, 0.0, 0.0, 0.01, 0.01, 0.0, -0.04, 0.1, 0.07, 0.07, 0.07]}, "structures": {"about": "Cartesian positions in Å, both relaxed in r²SCAN. The doped one has the lowest site at the interface, and began from PET-MAD's relaxed structure. Atoms count from 1.", "cell": [[3.1829, 5.1839, 0.0], [-3.1829, 5.1839, 0.0], [0.0, 0.0, 56.4434]], "boundary_z": 32.0, "held_atoms": [1, 2, 3, 4, 17, 18, 19, 20, 33, 34, 35, 36, 114, 115, 121, 122, 128, 129, 135, 136], "clean": ["Ga -0.014 0.068 7.989", "N -0.014 8.463 8.123", "Ga 1.577 2.587 9.001", "N -1.606 5.836 8.976", "Ga -1.606 5.200 10.806", "N -1.606 3.245 10.819", "Ga -0.015 7.787 11.741", "N -0.015 5.835 11.733", "Ga -0.015 5.197 13.570", "N -0.015 3.243 13.575", "Ga 1.576 7.787 14.494", "N 1.576 5.834 14.491", "Ga 1.576 5.195 16.328", "N 1.576 3.242 16.331", "Ga -0.016 2.602 17.249", "N -0.016 0.650 17.247", "Ga -0.014 5.252 7.989", "N -0.014 3.280 8.123", "Ga 1.577 7.771 9.001", "N 1.577 5.836 8.976", "Ga 1.577 5.200 10.806", "N 1.577 3.245 10.819", "Ga -0.015 2.603 11.741", "N -0.015 0.651 11.733", "Ga 3.168 5.197 13.570", "N -0.015 8.427 13.575", "Ga 1.576 2.603 14.494", "N -1.607 5.834 14.491", "Ga -1.607 5.195 16.328", "N -1.607 3.242 16.331", "Ga -0.016 7.786 17.249", "N -0.016 5.833 17.247", "H -0.014 0.525 6.500", "H -0.014 8.107 7.168", "H -0.014 5.709 6.500", "H -0.014 2.923 7.168", "Ga 3.167 5.194 19.084", "N -0.016 8.425 19.087", "Ga 1.575 2.602 20.006", "N -1.608 5.833 20.002", "Ga -1.608 5.193 21.838", "N -1.608 3.240 21.845", "Ga -0.017 7.784 22.765", "N -0.016 5.832 22.755", "Ga -0.017 5.192 24.590", "N -0.017 3.239 24.606", "Ga -0.016 5.194 19.084", "N -0.016 3.241 19.087", "Ga 1.575 7.785 20.006", "N 1.575 5.833 20.002", "Ga 1.575 5.193 21.838", "N 1.575 3.240 21.845", "Ga -0.017 2.601 22.765", "N -0.016 0.648 22.755", "Ga 3.166 5.192 24.590", "N -0.017 8.423 24.606", "Ga 1.575 7.783 25.526", "N 1.575 5.831 25.502", "Ga 1.575 5.193 27.336", "N 1.575 3.238 27.373", "Ga -0.017 2.594 28.292", "N -0.017 0.647 28.238", "Ga 3.166 5.195 30.075", "N -0.017 8.440 30.151", "Ga 1.574 2.639 31.064", "N -1.608 5.859 30.902", "Ga 1.575 2.599 25.526", "N -1.608 5.831 25.502", "Ga -1.608 5.193 27.336", "N -1.608 3.238 27.373", "Ga -0.017 7.778 28.292", "N -0.017 5.831 28.238", "Ga -0.017 5.195 30.075", "N -0.017 3.256 30.151", "Ga -1.609 2.639 31.064", "N 1.574 5.859 30.902", "N 1.574 7.679 33.033", "Ti -1.609 5.760 32.867", "N -0.018 6.796 35.579", "Ti -0.018 10.165 36.540", "N -1.610 5.834 37.813", "N -0.018 10.044 33.175", "Ti -0.018 3.217 34.173", "N 1.573 4.025 35.467", "Ti 1.574 7.513 36.571", "N -0.018 3.285 37.835", "N -0.017 4.859 33.174", "Ti -0.018 8.400 34.173", "N -1.609 4.024 35.467", "Ti -1.610 7.513 36.571", "N -0.018 8.469 37.835", "N -1.609 7.678 33.034", "Ti 1.574 5.761 32.866", "N -0.018 1.612 35.579", "Ti -0.018 4.982 36.540", "N 1.573 5.834 37.813", "Ti 1.573 4.141 39.027", "N -0.018 10.174 40.216", "Ti -0.018 3.261 41.415", "Ti -0.019 6.722 39.020", "N 1.573 7.580 40.214", "Ti -1.610 5.847 41.405", "Ti -0.018 1.538 39.020", "N -1.610 7.580 40.214", "Ti 1.573 5.847 41.405", "Ti -1.610 4.141 39.027", "N -0.019 4.991 40.216", "Ti -0.019 8.445 41.415", "N 1.573 4.122 42.607", "Ti 1.573 7.578 43.804", "N -0.019 3.252 45.011", "Ti -0.019 6.705 46.219", "N 1.572 7.578 47.360", "Ti -1.611 5.889 48.745", "N -0.019 6.749 49.943", "N -0.019 6.713 42.604", "Ti -0.019 10.167 43.797", "N -1.610 5.844 45.010", "Ti 1.572 4.111 46.214", "N -0.019 10.171 47.360", "Ti -0.020 3.297 48.745", "N 1.572 4.157 49.943", "N -0.019 1.529 42.604", "Ti -0.019 4.983 43.798", "N 1.573 5.844 45.010", "Ti -1.611 4.111 46.214", "N -0.019 4.987 47.360", "Ti -0.020 8.481 48.745", "N -1.611 4.157 49.943", "N -1.610 4.122 42.607", "Ti -1.610 7.578 43.804", "N -0.019 8.436 45.011", "Ti -0.019 1.521 46.219", "N -1.610 7.578 47.360", "Ti 1.572 5.889 48.745", "N -0.019 1.565 49.943"], "doped": ["Ga -0.014 0.068 8.102", "N -0.014 8.463 8.236", "Ga 1.577 2.587 9.114", "N -1.606 5.836 9.088", "Ga -1.605 5.193 10.917", "N -1.605 3.238 10.932", "Ga -0.013 7.776 11.853", "N -0.014 5.824 11.847", "Ga -0.013 5.178 13.682", "N -0.013 3.225 13.689", "Ga 1.579 7.765 14.606", "N 1.578 5.812 14.605", "Ga 1.579 5.164 16.441", "N 1.579 3.211 16.445", "Ga -0.012 2.568 17.363", "N -0.012 0.615 17.361", "Ga -0.014 5.252 8.101", "N -0.014 3.280 8.236", "Ga 1.577 7.771 9.113", "N 1.577 5.836 9.088", "Ga 1.578 5.193 10.917", "N 1.578 3.238 10.932", "Ga -0.014 2.592 11.853", "N -0.014 0.640 11.847", "Ga 3.170 5.178 13.682", "N -0.013 8.408 13.689", "Ga 1.579 2.581 14.606", "N -1.604 5.812 14.605", "Ga -1.604 5.164 16.441", "N -1.604 3.211 16.445", "Ga -0.012 7.752 17.363", "N -0.012 5.799 17.361", "H -0.014 0.525 6.613", "H -0.014 8.107 7.281", "H -0.014 5.709 6.613", "H -0.014 2.923 7.281", "Ga 3.170 5.151 19.197", "N -0.012 8.382 19.202", "Ga 1.579 2.555 20.120", "N -1.604 5.786 20.116", "Ga -1.604 5.139 21.951", "N -1.604 3.186 21.961", "Ga -0.013 7.727 22.879", "N -0.014 5.774 22.869", "Ga -0.014 5.128 24.703", "N -0.013 3.174 24.722", "Ga -0.012 5.151 19.197", "N -0.012 3.198 19.202", "Ga 1.579 7.739 20.120", "N 1.579 5.786 20.117", "Ga 1.579 5.140 21.952", "N 1.579 3.186 21.961", "Ga -0.013 2.543 22.879", "N -0.012 0.591 22.869", "Ga 3.171 5.128 24.703", "N -0.013 8.358 24.722", "Ga 1.578 7.716 25.643", "N 1.578 5.764 25.611", "Ga 1.578 5.115 27.438", "N 1.578 3.159 27.488", "Ga -0.012 2.513 28.409", "N -0.024 0.566 28.350", "Ga 3.139 5.105 30.187", "N -0.026 8.358 30.275", "Ga 1.578 2.499 31.218", "O -1.605 5.839 30.767", "Ga 1.578 2.528 25.640", "N -1.605 5.761 25.621", "Ga -1.605 5.120 27.458", "N -1.605 3.165 27.494", "Ga -0.015 7.697 28.409", "N -0.003 5.750 28.350", "Ga 0.017 5.105 30.186", "N -0.001 3.174 30.275", "Ga -1.605 2.587 31.172", "N 1.578 5.798 31.027", "N 1.577 7.644 33.110", "Ti -1.605 5.765 34.068", "N -0.086 6.794 35.509", "Ti -0.072 10.221 36.595", "N -1.608 5.880 37.824", "N 0.100 10.110 33.207", "Ti 0.007 3.253 34.141", "N 1.575 4.099 35.470", "Ti 1.576 7.596 36.582", "N -0.030 3.306 37.820", "N -0.128 4.926 33.207", "Ti -0.031 8.435 34.138", "N -1.607 4.146 35.421", "Ti -1.607 7.589 36.622", "N -0.003 8.490 37.820", "N -1.606 7.648 33.127", "Ti 1.578 5.719 33.004", "N 0.054 1.610 35.509", "Ti 0.039 5.038 36.596", "N 1.575 5.887 37.805", "Ti 1.574 4.160 39.014", "N -0.016 10.201 40.216", "Ti -0.019 3.288 41.420", "Ti 0.006 6.746 39.003", "N 1.575 7.613 40.218", "Ti -1.608 5.877 41.415", "Ti -0.039 1.562 39.003", "N -1.608 7.607 40.212", "Ti 1.574 5.871 41.399", "Ti -1.608 4.168 39.023", "N -0.018 5.017 40.216", "Ti -0.016 8.472 41.420", "N 1.574 4.141 42.603", "Ti 1.574 7.594 43.806", "N -0.019 3.267 45.011", "Ti -0.017 6.719 46.221", "N 1.573 7.586 47.361", "Ti -1.611 5.889 48.745", "N -0.019 6.749 49.943", "N -0.015 6.734 42.602", "Ti -0.028 10.183 43.796", "N -1.609 5.858 45.009", "Ti 1.573 4.121 46.207", "N -0.014 10.180 47.360", "Ti -0.020 3.297 48.745", "N 1.572 4.157 49.943", "N -0.019 1.550 42.602", "Ti -0.007 4.999 43.796", "N 1.574 5.860 45.010", "Ti -1.610 4.131 46.220", "N -0.023 4.996 47.360", "Ti -0.020 8.481 48.745", "N -1.611 4.157 49.943", "N -1.609 4.145 42.605", "Ti -1.609 7.593 43.803", "N -0.017 8.451 45.011", "Ti -0.020 1.535 46.221", "N -1.610 7.586 47.360", "Ti 1.572 5.889 48.745", "N -0.019 1.565 49.943"]}, "notes_on_the_results": {"warnings": ["In r²SCAN a site about halfway to the interior of GaN differs from the like site there by −0.21 eV, so that reference depends on its depth or its neighbours.", "In r²SCAN the segregation energy from GaN changes by +0.41 eV at the lower density, so the main value isn't a lone dopant's."]}, "run_times": ["r²SCAN relaxation in our DFT code, 27 runs (136 atoms): 170 to 940 s each on 16 vCPUs (AMD EPYC, Intel Xeon).", "search of the dopant's sites with the learned potential PET-MAD (136 atoms): 355 s on 16 vCPUs (AMD EPYC).", "r²SCAN single point in our DFT code, 28 runs (136 atoms): 85 to 714 s each on 16 vCPUs (AMD EPYC, Intel Xeon).", "HSE06 single point in our DFT code, 6 runs (136 atoms): 322 to 1,293 s each on 60 vCPUs (AMD EPYC, Intel Xeon).", "HSE06 single point in our DFT code, 9 runs (136 atoms): 199 to 587 s each on 32 vCPUs (AMD EPYC, Intel Xeon).", "HSE06 single point in our DFT code, 3 runs (136 atoms): 3,227 to 4,779 s each on 60 vCPUs (AMD EPYC, Intel Xeon).", "r²SCAN relaxation in our DFT code, 5 runs (544 atoms): 427 to 2,378 s each on 32 vCPUs (AMD EPYC).", "r²SCAN single point in our DFT code, 5 runs (544 atoms): 574 to 2,882 s each on 60 vCPUs (AMD EPYC, Intel Xeon).", "r²SCAN band edges of a bulk crystal in our DFT code, 2 runs (4 atoms): 7 to 9 s each on 16 vCPUs (AMD EPYC).", "HSE06 band edges of a bulk crystal in our DFT code (4 atoms): 11 s on 16 vCPUs (AMD EPYC)."]}